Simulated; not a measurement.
{"formula": "PbSnTeO6", "space_group": "P-31c", "property": "Mössbauer parameters", "of": {"nucleus": "119Sn"}, "method": {"name": "r²SCAN", "program": "dft", "known_error": "In our tests its isomer shifts missed 27 measured ones by 0.12 mm/s on average, and its splittings were typically a quarter off, and too large for tin(II)."}, "notes": ["The parameters are for atoms at rest. Velocities are for the γ ray of 23.87 keV. The splitting has the sign of eQVzz, for the excited level's tabulated quadrupole moment Q of −132 mb (Stone, IAEA, INDC(NDS)-0833, 2021).", "The isomer shift is against CaSnO₃ or SnO₂, from the density at the nucleus by a straight line that is fitted to the measured shifts of 27 sites. How well it ranks similar crystals hasn't been tested.", "Spin–orbit coupling is left out, which can move the gradients at and beside Pb, Sn and Te. In our tests it moved some heavy elements' by next to nothing, and Bi's in Bi₂Se₃ by over half.", "The remaining notes are on the crystal's structure and ground state.", "The gap in r²SCAN is typically 20 to 30% too narrow, by our tests.", "With spin–orbit coupling a gap in r²SCAN is usually too narrow, so it needn't be nearer the real one than the gap without."], "values": {"sites": {"Sn": {"isomer_shift_mm_per_s": 0.17, "quadrupole_splitting_mm_per_s": -0.51, "Vzz_1e21_V_per_m2": 6.21, "asymmetry": 0, "Vzz_axis": "along c"}}}, "structure": {"cell": {"a": 5.348, "c": 10.741}, "sites": [["Pb", "2b", 0, 0, 0], ["Sn", "2c", "1/3", "2/3", 0.25], ["Te", "2d", "2/3", "1/3", 0.25], ["O", "12i", 0.0184, 0.3869, 0.6477]], "relaxed_in": "r²SCAN", "starting_structure": "a calculated one from the Alexandria database"}, "ground_state": {"method": "r²SCAN", "program": "dft", "energy_above_hull_meV_per_atom": 0, "magnetic_order": "none"}, "notes_on_the_results": {"notes": ["By Löwdin's projections, Sn's valence shell holds 0.84 s and 1.45 p electrons, of which the p orbital along the axis of Vzz holds 0.47 electrons, and the two across it 0.49 each on average. These counts move charge from anions to cations, so they compare only between sites with like neighbours, and to about 0.03 electron. In our tests an imbalance of under 0.2 electron followed the gradient poorly. In a few test crystals an s electron was worth about +3.6 mm/s of shift, and a p electron −0.4."]}, "run_times": {"this_property": ["r²SCAN single point with electric field gradients (18 atoms, 196 k-points): 21 s on 4 vCPUs (Intel Xeon).", "r²SCAN single point (18 atoms, 196 k-points): 36 s on 4 vCPUs (Intel Xeon).", "Together these used 3.8 vCPU-minutes."]}}